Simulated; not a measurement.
{"formula": "ZrRhGe", "space_group": "Pnma", "property": "Bader charges", "method": {"name": "r²SCAN, with Bader's analysis of the density", "program": "our DFT code", "known_error": "In our tests on over 100 crystals, our DFT code's and VASP's mean charges of an element differed by 0.01 e in the median, and by about 0.3 e at most, in perchlorates, where our DFT code's match a calculation with all the electrons."}, "notes": ["A Bader charge is not an oxidation state: in a salt it's usually smaller, and in an alloy it also counts how the atoms share the space.", "Our own script averages the atoms' charges, and gives any maximum of the density on a bond between two like atoms of a non-metal or metalloid to those atoms.", "Electrons between the atoms, as in an electride, count as an atom's unless the density has a maximum there."], "caution": "The crystal's structure or ground state is in some doubt; see the notes after the results.", "values": {"mean_charges_e": {"Zr": 1.62, "Rh": -0.98, "Ge": -0.63}, "mean_basin_volumes_Å3": {"Zr": 14.1, "Rh": 18.9, "Ge": 17.2}}, "structure": {"cell": {"a": 6.628, "b": 3.998, "c": 7.569}, "sites": [["Zr", "4c", 0.0212, 0.25, 0.1922], ["Rh", "4c", 0.1449, 0.25, 0.5669], ["Ge", "4c", 0.2664, 0.25, 0.8858]], "relaxed_in": "r²SCAN", "starting_structure": "a calculated one from the Materials Project"}, "ground_state": {"method": "r²SCAN", "program": "our DFT code", "energy_above_hull_meV_per_atom": 0, "magnetic_order": "none"}, "notes_on_the_results": {"notes": ["The remaining notes are on the crystal's structure and ground state.", "Learned potentials relaxed some other structures of this formula and put them higher, and DFT didn't calculate them, so one may still be lower."]}, "run_times": {"this_property": ["Our DFT code, r²SCAN single point with Bader charges (12 atoms, 450 k-points): 11 s on 16 vCPUs (AMD EPYC)."]}}